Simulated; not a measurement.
{"formula": "Sc5Mg4", "space_group": "P6_3/mcm", "property": "electric field gradients and quadrupole couplings", "method": {"name": "r²SCAN", "program": "dft", "known_error": "In our tests on 74 crystals, 83 quadrupole couplings of various elements lay typically 10% from the measured ones, and within 25% four times in five, though small ones can be far off."}, "notes": ["The gradients are for atoms at rest. Vzz is the tensor's principal value of largest size. A coupling is the size of eQVzz/h, for the isotope's tabulated quadrupole moment Q (Stone, IAEA, INDC(NDS)-0833, 2021). A site's number counts its element's sites in the structure's order."], "caution": "Some of these results are doubtful; see the notes after them.", "values": {"sites": {"Sc1": {"Vzz_1e21_V_per_m2": -1.5, "asymmetry": 0.0, "Vzz_axis": "along c (towards a neighbouring Sc)", "isotope": "45Sc", "quadrupole_coupling_size_MHz": 7.97, "highest_NQR_line_MHz": 1.71}, "Sc2": {"Vzz_1e21_V_per_m2": -0.59, "asymmetry": 0.64, "Vzz_axis": "along c (towards a neighbouring Mg)", "isotope": "45Sc", "quadrupole_coupling_size_MHz": 3.13, "highest_NQR_line_MHz": 0.641}, "Mg1": {"Vzz_1e21_V_per_m2": -0.09, "asymmetry": 0.0, "isotope": "25Mg", "quadrupole_coupling_size_MHz": 0.449, "highest_NQR_line_MHz": 0.135}, "Mg2": {"Vzz_1e21_V_per_m2": -0.7, "asymmetry": 0.78, "isotope": "25Mg", "quadrupole_coupling_size_MHz": 3.36, "highest_NQR_line_MHz": 0.923}}}, "structure": {"cell": {"a": 8.887, "c": 6.275}, "sites": [["Sc", "4d", "1/3", "2/3", 0], ["Sc", "6g", 0.3439, 0, 0.25], ["Mg", "2b", 0, 0, 0], ["Mg", "6g", 0.6721, 0, 0.25]], "relaxed_in": "r²SCAN", "starting_structure": "a calculated one from the Alexandria database"}, "ground_state": {"method": "r²SCAN", "program": "dft", "energy_above_hull_meV_per_atom": 73, "magnetic_order": "none"}, "notes_on_the_results": {"notes": ["At Mg1 and Mg2, a coarser mesh of k-points may change the gradient by up to a quarter, or by 0.04 × 10²¹ V/m² where it is small.", "The remaining notes are on the crystal's structure and ground state.", "Another structure of this formula, one from Alexandria in space group I4/mmm, lies 26 meV per atom below the crystal."]}, "run_times": {"this_property": ["r²SCAN single point with electric field gradients, 2 runs (18 atoms): 13 s (490 k-points) and 14 s (288 k-points) on 16 vCPUs (Intel Xeon)."]}}